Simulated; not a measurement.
{"formula": "Ca3Pt4In7", "space_group": "C2/m", "property": "plasma frequency and Fermi velocity", "method": {"name": "r²SCAN", "program": "The DFT code and BoltzTraP2 26.3.1", "known_error": "In our tests on 28 metals, its plasma frequencies missed the measured ones by 13% in the median and were mostly too high, most of all in the magnets Fe and FeSn, at 1.7 and 2.6 times the measured."}, "notes": ["BoltzTraP2 interpolated the bands from 4087 irreducible k-points. The sums over the Fermi surface are at 300 K, without spin–orbit coupling. The plasma frequency is Drude's, unscreened. All electrons are taken to have one mean free path λ, which isn't calculated. Correlations that make electrons heavier are left out."], "structure": {"cell": {"a": 16.588, "b": 4.461, "c": 10.053, "beta": 122.48}, "sites": [["Ca", "2a", 0, 0, 0], ["Ca", "4i", 0.3059, 0, 0.2958], ["Pt", "4i", 0.1177, 0, 0.8353], ["Pt", "4i", 0.3367, 0, 0.7231], ["In", "2c", 0, 0, 0.5], ["In", "4i", 0.1624, 0, 0.4311], ["In", "4i", 0.3165, 0, 0.9706], ["In", "4i", 0.4969, 0, 0.7141]], "relaxed_in": "r²SCAN", "starting_structure": "a calculated one from the Alexandria database"}, "values": {"plasma_frequency_eV": 3.83, "rms_fermi_velocity_1e5_m_per_s": 5.64, "resistivity_times_mean_free_path_1e-16_ohm_m2": 20.2, "lowest_plasma_frequency_eV": 3.11, "highest_plasma_frequency_eV": 4.87, "resistivity_times_mean_free_path_along_best_axis_1e-16_ohm_m2": 13.1, "resistivity_times_mean_free_path_along_worst_axis_1e-16_ohm_m2": 28.9}, "ground_state": {"method": "r²SCAN", "program": "dft", "energy_above_hull_meV_per_atom": 49, "magnetic_order": "none"}, "notes_on_the_results": {"notes": ["The plasma frequency is 4.87 eV along b, 3.27 normal to the ab plane and 3.11 along a, with a root mean square of 3.83. On their own k-mesh, these sums have 0.40 states per eV and atom at the Fermi level.", "The resistivity times λ is 13.1 × 10⁻¹⁶ Ω m² along b, 26.5 at 9° from c and 28.9 at 9° from the normal to the bc plane, with a harmonic mean of 20.2."]}, "run_times": {"this_property": ["r²SCAN single point with band energies, 13 runs (14 atoms, 144 k-points): from 17 s (bands at 85 k-points) to 85 s (bands at 1,022 k-points) on 16 vCPUs (AMD EPYC), summing to 10 min.", "BoltzTraP2, band interpolation and Boltzmann transport, 4 runs (14 atoms, 9 bands): from 3 s (85 irreducible k-points) to 12 s (1,397 irreducible k-points) on 4 vCPUs (AMD EPYC), summing to 24 s.", "BoltzTraP2, band interpolation and Boltzmann transport (14 atoms, 9 bands, 4,087 irreducible k-points): 58 s on 32 vCPUs (AMD EPYC).", "Together these used 3.3 vCPU-hours."]}}